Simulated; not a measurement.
{"formula": "MnAsS4", "space_group": "C2/m", "property": "magnetic ground state among collinear orders", "method": {"name": "r²SCAN+rVV10", "program": "dft", "known_error": "On metals of V to Ni other than oxides and halides in our tests, it told rightly whether a magnet has a net moment or is an antiferromagnet in 82 of 96, made strong magnets' net moments 14% too large on average, and gave moments to 13 of 22 that have no magnetic order. Its competing phases and elements may have used one too. Put on one zero, their energies agreed within 0.13 meV per atom in nine of ten, but about one magnetic run in fifty ended in another state."}, "notes": ["The moments are spins alone, and a site's is that within a sphere whose radius is about 0.4 of its atom's shortest bond.", "A label such as S1 counts that element's sites, in the structure's order.", "Moments that are too large can reverse the polarisation's sign, as they do in iron.", "In our tests, without rVV10, r²SCAN made most magnetic metals' net moments too large, a few by over half. A weak moment can be several times too large, and even a large one may not be real.", "Without a U, r²SCAN+rVV10 can turn an insulating sulfide or selenide with moments into a metal, as r²SCAN did GaV₄S₈ in our tests, though most such metals had no gap in HSE06 either."], "caution": "Some of these results are doubtful; see the notes after them.", "values": {"magnetic_order": "ferromagnetic", "kind_of_order_is_decided_in_this_method": false, "net_moment_μB_per_formula_unit": 2.25, "magnetisation_T": 0.23, "site_moments_μB": {"Mn": 2.7, "As": -0.04, "S1": -0.11, "S2": -0.11}, "spin_polarisation_at_fermi_level_percent": -11, "list_of_orders": [{"order": "parallel spins", "energy_meV_per_magnetic_atom": 0}, {"order": "spins opposed in none of the Mn–Mn pairs at 3.39 Å, none at 5.94 Å and all at 6.06 Å", "energy_meV_per_magnetic_atom": 3.0}, {"order": "spins opposed in half of the Mn–Mn pairs at 3.39 Å, none at 5.94 Å and 1/4 at 6.06 Å", "energy_meV_per_magnetic_atom": 38}, {"order": "spins opposed in half of the Mn–Mn pairs at 3.39 Å, none at 5.94 Å and 3/4 at 6.06 Å", "energy_meV_per_magnetic_atom": 39}, {"order": "spins opposed in all of the Mn–Mn pairs at 3.39 Å, none at 5.94 Å and half at 6.06 Å", "energy_meV_per_magnetic_atom": 72}]}, "structure": {"cell": {"a": 11.625, "b": 3.39, "c": 5.941, "beta": 99.62}, "sites": [["Mn", "2a", 0, 0, 0], ["As", "2d", 0, 0.5, 0.5], ["S", "4i", 0.1188, 0, 0.3536], ["S", "4i", 0.386, 0, 0.1213]], "relaxed_in": "r²SCAN+rVV10", "starting_structure": "a calculated one from the Alexandria database"}, "ground_state": {"method": "r²SCAN+rVV10", "program": "dft", "energy_above_hull_meV_per_atom": 52}, "notes_on_the_results": {"notes": ["By their coarse meshes of k-points, the list's energies can be several meV off.", "The polarisation is averaged over about 0.1 eV, and is negative since it favours the minority spin.", "The magnetic order is undecided, since the lowest states are too close to rank with confidence. One of them has opposed spins and no net moment, and the values are for another.", "This is the lowest state found from 17 collinear starts. The list's distances and energies, per Mn, are from rougher runs with fewer k-points, on the structure relaxed from parallel spins. With the two compared states relaxed and with the full k-points, the best other state lies 3.9 meV per Mn higher. The list leaves out further states, from +81 up."]}}